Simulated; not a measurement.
{"material": "amorphous La₅₀Nb₁₉Hf₁₇Bi₁₄ oxide", "nominal_atomic_percent": {"Bi": 5.05, "Hf": 6.13, "La": 18.02, "Nb": 6.85, "O": 63.96}, "how_its_cells_were_made": "The learned potential PET-MAD-S 1.6 cooled 6 melts of about 100 atoms (starting temperature 3200 to 4000 K) at 70 to 250 K/ps, with its pressure corrected to DFT's, to 45% of their starting temperature, and then to 300 K in a few ps. VASP, in r²SCAN+rVV10 without spin, then relaxed each glass's atoms and volume at 0 K. Springs kept the hot anions from pairing. So fast a quench leaves more disorder than a real glass has, and the composition may really crystallise or unmix.", "cell": "Number 4 of 6. One cell's values scatter about the glass's.", "atoms_in_the_cell": {"Bi": 5, "Hf": 6, "La": 18, "Nb": 7, "O": 64}, "structure": {"method": "A learned potential's quench, last relaxed in r²SCAN+rVV10 by our DFT code.", "cubic_cell_side_angstrom": 11.463, "positions_angstrom": {"Bi": [[3.07, 1.31, 11.33], [6.84, 8.39, 0.23], [7.22, 3.59, 8.07], [4.47, 10.78, 2.57], [4.2, 5.34, 10.33]], "Hf": [[1.43, 11.24, 8.75], [0.69, 7.28, 9.16], [3.04, 4.31, 1.76], [9.19, 6.05, 10.35], [0.84, 3.65, 9.78], [4.53, 3.94, 4.96]], "La": [[0.56, 8.68, 6.07], [3.66, 2.29, 7.87], [6.18, 2.69, 1.51], [10.19, 5.27, 6.92], [3.25, 8.91, 10.73], [8.77, 2.91, 4.31], [8.41, 11.25, 1.97], [0.63, 6.32, 0.92], [2.9, 7.89, 3.53], [6.51, 0.11, 9.54], [0.11, 2.32, 1.6], [7.23, 8.14, 7.96], [2.12, 0.73, 4.8], [10.38, 9.73, 10.37], [9.72, 6.88, 3.21], [3.27, 6.11, 7.11], [10.32, 1.59, 7.48], [6.17, 0.61, 5.56]], "Nb": [[9.29, 10.4, 5.72], [6.97, 5.9, 5.21], [6.92, 8.65, 3.71], [4.24, 9.45, 6.92], [0.21, 10.25, 2.62], [0.85, 4.54, 4.18], [8.8, 2.62, 10.97]], "O": [[4.63, 3.88, 2.91], [8.86, 5.3, 4.77], [9.96, 7.39, 9.04], [0.02, 3.6, 7.97], [8.78, 0.88, 5.65], [7.56, 10.28, 4.56], [8.8, 3.3, 6.73], [4.31, 3.62, 0.22], [5.94, 10.23, 7.36], [9.85, 8.61, 5.19], [4.47, 1.19, 9.81], [4.03, 10.76, 5.54], [2.74, 4.3, 9.19], [8.15, 9.87, 11.03], [1.33, 0.35, 2.44], [9.04, 4.36, 9.33], [4.96, 7.76, 7.58], [11.1, 4.63, 2.62], [10.69, 10.74, 1.02], [0.76, 8.22, 11.0], [6.33, 9.99, 2.06], [5.55, 9.31, 10.29], [6.11, 1.64, 7.61], [6.62, 3.89, 5.0], [10.26, 10.91, 3.62], [2.71, 7.0, 9.36], [8.67, 10.07, 7.44], [1.52, 9.9, 4.18], [7.1, 7.89, 5.55], [2.14, 10.91, 10.64], [3.27, 6.14, 0.56], [7.51, 1.23, 0.04], [9.72, 6.54, 0.73], [8.39, 1.84, 9.2], [11.24, 3.22, 5.04], [4.66, 4.18, 7.05], [2.12, 5.76, 2.84], [7.19, 6.71, 3.38], [1.73, 1.81, 9.5], [10.98, 0.11, 9.17], [11.04, 10.91, 6.23], [7.72, 4.0, 0.07], [0.32, 8.3, 2.48], [3.21, 10.09, 8.3], [5.04, 5.98, 5.06], [1.51, 3.88, 0.4], [10.73, 2.7, 10.82], [7.58, 5.86, 7.06], [9.28, 2.22, 1.59], [1.91, 3.1, 3.03], [8.44, 8.78, 2.49], [2.92, 8.2, 5.93], [2.53, 4.57, 5.28], [3.36, 9.3, 1.61], [0.69, 9.24, 8.47], [0.03, 5.57, 10.15], [4.1, 2.0, 5.33], [5.05, 8.69, 3.8], [0.13, 6.17, 4.82], [7.43, 6.96, 10.1], [1.79, 0.85, 7.07], [0.8, 6.58, 7.31], [4.84, 0.7, 1.02], [7.03, 1.47, 3.32]]}}, "density": {"method": "The volume that VASP's r²SCAN+rVV10 gave after the learned potential's quench.", "known_error": "It was 4% from the measured density (root mean square) in 45 oxide glasses and dense films.", "g_per_cm3": 6.94}, "thermal_conductivity": {"method": "Calculated by the harmonic theory of Allen and Feldman, in r²SCAN+rVV10 without spin, by our plane-wave PAW DFT code. That relaxed the cell's atoms again at its volume, to 0.003 eV/Å, and found its force constants by perturbation theory, at 500 eV and Γ. They were interpolated to 4×4×4 wavevectors, with the long-ranged forces of the Born charges. A mode's diffusivity sums its couplings to the others by the heat flux, and we gave that sum's delta function a Gaussian's standard deviation of 0.92 meV, which is four spacings of the lower half of the modes. The modes have Bose–Einstein statistics, and the structure is frozen at every temperature. Anharmonicity, the long free paths of sound waves, any electrons' heat and a film's interfaces are left out.", "known_error": "It usually reads low, and it failed its check on films. For about 55 bulk oxide glasses at room temperature, it gave a median 0.8 of the measured value, and 0.65 to 1.1 for eight in ten. About a quarter of those were measured as diffusivities, which we multiplied by our own heat capacities. For 19 oxide and nitride films the median was 0.8 too, but that range was 0.5 to 1.6, and it predicted the changes between one laboratory's films no better than assuming none. In–Zn and In–Ga–Zn oxides read 0.45 to 0.75, and no oxide of Hf or Zr could be checked. Other temperatures are nearly unchecked, and the cold values can be much lower still, as Si₃N₄'s was at 100 K.", "at_300_k_w_per_m_k": 0.691, "along_x_y_and_z_at_300_k_w_per_m_k": [0.707, 0.682, 0.684], "by_temperature_w_per_m_k": {"100 K": 0.369, "150 K": 0.495, "200 K": 0.585, "250 K": 0.648, "300 K": 0.691, "400 K": 0.743, "500 K": 0.771, "600 K": 0.788}}, "dielectric_response": {"method": "Perturbation theory in r²SCAN+rVV10 by our DFT code, on a shifted 2×2×2 mesh, with the ions' part from the harmonic modes at Γ. One soft mode can dominate that part in a cell.", "known_error": "These weren't themselves checked against measurements. In 356 oxide cells both constants were a median 2% above those of a method in VASP, whose static constant erred by about 25% against measured oxides. That one was 1.6 to 1.8 times too high for five of nine films with much La or Zr, and only 0.4 to 0.6 of the four highest measured constants, those of Nb₂O₅, SrTa₂O₆, LaLuO₃ and a bismuth borate.", "electronic_dielectric_constant": 4.53, "static_dielectric_constant": 26.4, "mean_born_charges_e": {"Bi": 3.74, "Hf": 4.97, "La": 4.28, "Nb": 5.52, "O": -2.57}}, "notes_on_the_results": {"remarks": ["1 of the 6 melts showed Bragg peaks at first, and ended amorphous only when cooled again, faster."]}, "run_times": ["r²SCAN+rVV10 relaxation, perturbation theory with a field and Allen–Feldman sums in our DFT code (100 atoms): 764 s on 16 vCPUs (AMD EPYC)."]}